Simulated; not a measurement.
{"formula": "NaNpO2(OH)2", "space_group": "P2_12_12_1", "property": "Bader charges", "method": {"name": "r²SCAN+U (U = 1 eV on Np), with Bader's analysis of the density", "program": "our DFT code", "known_error": "In our tests on over 100 crystals, our DFT code's and VASP's mean charges of an element differed by 0.01 e in the median, and by about 0.3 e at most, in perchlorates, where our DFT code's match a calculation with all the electrons."}, "notes": ["Sites are numbered by element in the order of the structure's list, and are given only where an element's atoms differ by 0.05 e or more.", "A Bader charge is not an oxidation state: in a salt it's usually smaller, and in an alloy it also counts how the atoms share the space.", "Our own script averages the atoms' charges, and gives any maximum of the density on a bond between two like atoms of a non-metal or metalloid to those atoms.", "The values leave out spin–orbit coupling.", "The remaining notes are on the crystal's structure and ground state.", "The ground state's moments on neptunium are the spins alone, without the orbital moments that spin–orbit coupling brings. The real moments on neptunium, and their order, may be quite different, or they may vanish.", "With spin–orbit coupling a gap in r²SCAN+U is usually too narrow, so it needn't be nearer the real one than the gap without.", "r²SCAN+U can choose the wrong magnetic order, or give one to a crystal that really has none."], "caution": "The crystal's structure or ground state is in some doubt; see the notes after the results.", "values": {"mean_charges_e": {"Na": 0.89, "Np": 2.73, "O": -1.2, "H": 0.59}, "charges_of_unlike_sites_e": {"O1": -1.32, "O2": -1.3, "O3": -1.09, "O4": -1.09}, "mean_basin_volumes_Å3": {"Na": 8.8, "Np": 15.4, "O": 15.4, "H": 2.1}}, "structure": {"cell": {"a": 6.076, "b": 7.594, "c": 7.8}, "sites": [["Na", "4a", 0.0422, 0.0619, 0.1743], ["Np", "4a", 0.0286, 0.2354, 0.6816], ["O", "4a", 0.0488, 0.9321, 0.5872], ["O", "4a", 0.1133, 0.5372, 0.6032], ["O", "4a", 0.1918, 0.7982, 0.2777], ["O", "4a", 0.2599, 0.7706, 0.9037], ["H", "4a", 0.1133, 0.8886, 0.481], ["H", "4a", 0.2565, 0.5583, 0.5517]], "relaxed_in": "r²SCAN+U (U = 1 eV on Np)", "starting_structure": "a measured one from the Crystallography Open Database"}, "ground_state": {"method": "r²SCAN+U", "program": "our DFT code", "energy_above_hull_meV_per_atom": 0, "magnetic_order": "ferromagnetic", "kind_of_order_is_decided_in_this_method": false}, "notes_on_the_results": {"notes": ["The remaining notes are on the crystal's structure and ground state.", "The magnetic order is undecided, since the lowest states are too close to rank with confidence.", "The gap depends on the order: in r²SCAN+U and on the same k-points, another state, with opposed spins and no net moment, has a gap that is 0.15 eV wider."]}, "run_times": {"this_property": ["Our DFT code, r²SCAN+U single point with Bader charges (32 atoms, 120 k-points, spin-polarised): 1.9 min on 16 vCPUs (AMD EPYC)."]}}